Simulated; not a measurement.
{"formula": "PbTe", "space_group": "Fm-3m", "property": "Seebeck coefficient against doping and temperature", "of": {"carriers": "electrons"}, "method": {"name": "Boltzmann equation at a constant relaxation time, on HSE06's bands with spin–orbit coupling, as our own script fitted them to its levels and r²SCAN's", "program": "The DFT code and BoltzTraP2 26.3.1", "known_error": "In our tests on five undoped semimetals at 300 K, it had the wrong sign in two, and missed the measured coefficients by 8 to 79 μV/K, while it gave another, Fe₂VAl, a false gap of about 1 eV. In later tests with the DFT code on ScAs and WSi₂, whose bands overlap by over 1 eV, it had the right signs, and missed their small coefficients by up to 7 μV/K. In our tests on 16 doped crystals with gaps under 1 eV in r²SCAN, it missed 66 measured coefficients by 20 μV/K in the median, and nine in ten by under 70."}, "notes": ["BoltzTraP2 interpolated the bands from 260 k-points that symmetry leaves distinct, and misses further points near the edges by about 1 meV.", "The undoped values hang on the gap, and the coefficient above all on the assumption that electrons and holes have the same relaxation time. At 300 K they hold only for a perfect crystal, since a real one's defects can outnumber so few carriers.", "Each mass is that of one parabolic band with as many electrons and the same conductivity or Seebeck coefficient. Those are of the electrons alone, and count the undoped crystal's own among them.", "While one sign of carrier conducts, the coefficient depends on how the relaxation time changes with energy, and not on its length. The second set of values has scattering in proportion to the density of states, which in doped crystals missed measurements by more, nearly always falling short, and sometimes had the wrong sign.", "Doping only moves the Fermi level in the static crystal's bands, which is crude at 10²¹ per cm³. Phonon drag and polarons are left out, and whether the crystal can be so doped or so heated isn't calculated.", "The remaining notes are on the crystal's structure and ground state.", "The ground state's two gaps alone don't show whether spin–orbit coupling has inverted the bands.", "Without spin–orbit coupling, the gap in r²SCAN+rVV10 of a compound of Pb, Bi or Po can be far wider than the real one, as it is in PbTe and Bi₂Te₃.", "With spin–orbit coupling a gap in r²SCAN+rVV10 is usually too narrow, unless the bands are inverted, so it needn't be nearer the real one than the gap without."], "caution": "Some of these results are doubtful; see the notes after them.", "structure": {"cell": {"a": 6.491}, "sites": [["Pb", "4a", 0, 0, 0], ["Te", "4b", 0.5, 0.5, 0.5]], "relaxed_in": "r²SCAN+rVV10", "starting_structure": "a calculated one from the Materials Project"}, "values": {"net_doping_per_cm3": [1e+18, 1e+19, 1e+20, 1e+21], "seebeck_coefficient_microvolt_per_K": {"300 K": [-248, -101, -40, null], "600 K": [-125, -177, -82, null], "900 K": [-30, -130, -123, null]}, "seebeck_coefficient_with_scattering_by_density_of_states_microvolt_per_K": {"300 K": [-182, -40, -2, null], "600 K": [-156, -97, -9, null], "900 K": [-115, -108, -26, null]}, "conductivity_over_relaxation_time_1e18_per_ohm_m_s": {"300 K": [0.58, 4.5, 25, null], "600 K": [1.0, 3.9, 24, null], "900 K": [3.7, 4.8, 22, null]}, "undoped_seebeck_coefficient_microvolt_per_K": {"300 K": -46, "600 K": -34, "900 K": -14}, "undoped_seebeck_coefficient_with_scattering_by_density_of_states_microvolt_per_K": {"300 K": -132, "600 K": -134, "900 K": -114}, "undoped_conductivity_over_relaxation_time_1e18_per_ohm_m_s": {"300 K": 0.046, "600 K": 0.91, "900 K": 3.6}, "undoped_carriers_of_each_sign_per_cm3": {"300 K": 4.2e+16, "600 K": 1.4e+18, "900 K": 7.6e+18}, "fermi_level_above_the_conduction_band_bottom_eV": {"300 K": [0.0, 0.09, 0.3, null], "600 K": [-0.05, 0.05, 0.28, null], "900 K": [-0.03, 0.02, 0.25, null]}, "conductivity_mass_in_electron_masses": {"300 K": [0.049, 0.062, 0.11, null], "600 K": [0.067, 0.075, 0.12, null], "900 K": [0.089, 0.093, 0.13, null]}, "seebeck_mass_in_electron_masses": {"300 K": [0.15, 0.17, 0.29, null], "600 K": [0.18, 0.2, 0.31, null], "900 K": [0.23, 0.24, 0.34, null]}, "highest_power_factor_over_relaxation_time_1e10_W_per_m_K2_s": {"300 K": 5.0, "600 K": 21, "900 K": 50}, "doping_at_that_power_factor_per_cm3": {"300 K": 4e+20, "600 K": 4e+20, "900 K": 4e+20}, "seebeck_coefficient_at_that_power_factor_microvolt_per_K": {"300 K": -29, "600 K": -59, "900 K": -87}, "with_a_coefficient_of_at_least_100_microvolt_per_K": {"highest_power_factor_over_relaxation_time_1e10_W_per_m_K2_s": {"300 K": 4.8, "600 K": 15, "900 K": 40}, "doping_at_that_power_factor_per_cm3": {"300 K": 5e+18, "600 K": 5e+19, "900 K": 2e+20}, "seebeck_coefficient_at_that_power_factor_microvolt_per_K": {"300 K": -139, "600 K": -100, "900 K": -101}}, "gap_of_these_bands_eV": 0.19}, "ground_state": {"method": "r²SCAN+rVV10", "program": "dft", "energy_above_hull_meV_per_atom": 0, "magnetic_order": "none"}, "notes_on_the_results": {"notes": ["The bands are r²SCAN's, corrected by a fit to HSE06's own levels at 58 k-points. Near the edges the fit misses a point that is left out of it by about 1 meV, on average.", "The bands have a gap of 0.19 eV, against a gap of 0.10 eV in r²SCAN with spin–orbit coupling.", "Within 0.3 eV of their bottom, the conduction bands have minima at L (4 valleys). Valleys with a barrier of under 15 meV between them count as one.", "The undoped crystal's own electrons and holes change the coefficient by 10 μV/K or more up to 10¹⁸ per cm³ at 600 K and up to 10¹⁹ at 900 K, and the second set's often at heavier doping and lower temperature too. Those values hang on the gap, and on giving electrons and holes the same relaxation time.", "A null Seebeck coefficient at one doping is where the Fermi level would lie over 0.5 eV beyond the gap, which wasn't calculated.", "The highest power factor is sought among the dopings of 10¹⁷ to 10²¹ per cm³ that give the coefficient the carriers' own sign, and leave the Fermi level within 0.5 eV of the gap. At 300, 600 and 900 K it is still rising at one of those limits. At 300, 600 and 900 K its coefficient is under 100 μV/K in size, so the carriers' own conduction of heat would leave a poor thermoelectric.", "The remaining notes are on the crystal's structure and ground state.", "The crystal's relaxation moved far from the starting structure.", "The crystal's relaxation began in space group Pnma with 8 atoms in the primitive cell, and ended within 0.03 Å of the higher symmetry of space group Fm-3m."]}, "run_times": {"this_property": ["r²SCAN single point, 2 runs (2 atoms): 3 s (8×8×8 k-mesh) and 6 s (5×5×5 k-mesh) on 4 vCPUs (Intel Xeon).", "r²SCAN single point with band energies, 2 runs (2 atoms, 5×5×5 k-mesh): 3 s (bands at 47 k-points) and 6 s (bands at 13 k-points) on 4 vCPUs (Intel Xeon).", "r²SCAN+SOC single point with band energies, 8 runs (2 atoms, 5×5×5 k-mesh): from 4 s (bands at 10 k-points) to 10 s (bands at 80 k-points) on 4 vCPUs (AMD EPYC), summing to 52 s.", "Gaussian-process model of a hybrid's correction to the bands, 3 runs: 1 s each on 4 vCPUs (Intel Xeon), summing to 3 s.", "HSE06+SOC single point with band energies, 2 runs (2 atoms, 5×5×5 k-mesh, light settings): 25 s (bands at 20 k-points) and 31 s (bands at 28 k-points) on 16 vCPUs (AMD EPYC).", "BoltzTraP2, band interpolation and Boltzmann transport (2 atoms, 3 bands, 260 irreducible k-points): 11 s on 4 vCPUs (Intel Xeon).", "BoltzTraP2, band interpolation and search for valleys (2 atoms, 3 bands, 260 irreducible k-points): 11 s on 4 vCPUs (Intel Xeon).", "Together these used 21 vCPU-minutes."]}}